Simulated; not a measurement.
{"formula": "ZrPt3Si2", "space_group": "C2/m", "property": "relaxed structure and formation energy", "method": {"name": "r²SCAN", "program": "our DFT code", "known_error": "On alloys and other crystals with few anions or none in our tests, it missed measured formation enthalpies by 0.05 eV per atom and volumes by 1.5% on average. Its competing phases and elements may have used any of our builds. Put on one zero, their energies agreed within 0.13 meV per atom in nine of ten, but about one magnetic run in fifty ended in another state."}, "notes": ["A learned potential took the relaxation's first steps, and DFT finished it. No distortion of lower symmetry was looked for, except any that an order of spins or orbitals brings, so the crystal may be unstable against one.", "The values with spin–orbit coupling rest on a further run, with no atom moved. All the others leave it out. In our tests on six compounds, our DFT code and VASP differed by 0.01 eV per atom on average in the coupling's effect on the formation energy.", "The hull is built from a list of measured and predicted phases of these elements, in the same method. Most of those were relaxed by a learned potential and then loosely by DFT, which in a few left the potential's cell as it was.", "In our tests the cohesive energies of 22 transition metals missed by 0.4 eV per atom on average, and a compound carries its elements' errors in proportion.", "The states at the Fermi level are averaged over about 0.1 eV.", "A label such as Zr1 counts that element's sites, in the structure's order.", "The formation energy is relative to ω-Zr (lower in r²SCAN than its usual form), fcc Pt and diamond Si.", "Our list of phases has no other structure of this formula, so none was compared."], "structure": {"cell": {"a": 16.09, "b": 3.89, "c": 9.705, "beta": 107.87}, "sites": [["Zr", "2a", 0, 0, 0], ["Zr", "4i", 0.1466, 0, 0.6814], ["Pt", "2d", 0, 0.5, 0.5], ["Pt", "4i", 0.0359, 0, 0.326], ["Pt", "4i", 0.2252, 0, 0.3849], ["Pt", "4i", 0.322, 0, 0.0508], ["Pt", "4i", 0.3861, 0, 0.8159], ["Si", "4i", 0.1987, 0, 0.1305], ["Si", "4i", 0.3626, 0, 0.5527], ["Si", "4i", 0.4592, 0, 0.2165]], "relaxed_in": "r²SCAN", "before_relaxation": {"source": "a calculated one from the Alexandria database", "space_group": "C2/m", "cell": {"a": 16.199, "b": 3.909, "c": 9.765, "beta": 107.84}, "sites": [["Zr", "2a", 0, 0, 0], ["Zr", "4i", 0.1469, 0, 0.6821], ["Pt", "2d", 0, 0.5, 0.5], ["Pt", "4i", 0.0356, 0, 0.3261], ["Pt", "4i", 0.2249, 0, 0.3851], ["Pt", "4i", 0.3216, 0, 0.0504], ["Pt", "4i", 0.3851, 0, 0.8147], ["Si", "4i", 0.1981, 0, 0.1302], ["Si", "4i", 0.3628, 0, 0.5518], ["Si", "4i", 0.4595, 0, 0.2142]]}}, "values": {"formation_energy_eV_per_atom": -0.932, "energy_above_hull_meV_per_atom": 70, "cohesive_energy_eV_per_atom": 6.28, "band_gap_eV": 0.0, "states_at_fermi_level_per_eV_per_atom": 0.27, "unenhanced_sommerfeld_coefficient_mJ_per_K2_per_mol_of_atoms": 0.64, "density_g_per_cm3": 12.63, "volume_Å3_per_atom": 16.06, "magnetic_order": "none", "formation_energy_with_spin_orbit_eV_per_atom": -0.91, "band_gap_with_spin_orbit_eV": 0.0, "states_at_fermi_level_with_spin_orbit_per_eV_per_atom": 0.28, "dimensions_of_bonding": 3, "is_polar": false, "nearest_neighbours_Å": {"Pt–Si": 2.3, "Zr–Pt": 2.89}, "neighbours": {"Zr1": "6 Pt (4 at 2.89 and 2 at 3.04 Å) and 6 Si (2 at 3.06 and 4 at 3.08 Å)", "Zr2": "8 Pt at 2.92 to 3.36 Å and 6 Si (2 at 2.95, 2 at 2.96 and 2 at 3.24 Å)", "Pt1": "4 Si (2 at 2.42 and 2 at 2.63 Å), 4 Pt at 2.75 Å and 4 Zr at 3.15 Å", "Pt2": "4 Si (2 at 2.37 and 2 at 2.58 Å), 5 Pt (2 at 2.75, 2 at 2.88 and 1 at 2.92 Å) and 3 Zr (1 at 2.92, 1 at 3.04 and 1 at 3.36 Å)", "Pt3": "4 Si (1 at 2.31, 1 at 2.37 and 2 at 2.58 Å), 5 Pt (2 at 2.88, 1 at 2.92 and 2 at 2.94 Å) and 2 Zr at 3.04 Å", "Pt4": "4 Si (1 at 2.30, 1 at 2.34 and 2 at 2.57 Å), 3 Pt (1 at 2.77 and 2 at 2.95 Å) and 2 Zr at 3.16 Å", "Pt5": "4 Si (1 at 2.46, 2 at 2.52 and 1 at 2.60 Å), 5 Pt (1 at 2.77, 2 at 2.88 and 2 at 2.94 Å) and 2 Zr at 2.89 Å", "Si1": "6 Pt at 2.34 to 2.57 Å and 3 Zr (1 at 3.06 and 2 at 3.24 Å)", "Si2": "7 Pt at 2.31 to 2.58 Å and 2 Zr at 2.96 Å", "Si3": "5 Pt at 2.30 to 2.63 Å, 4 Zr (2 at 2.95 and 2 at 3.08 Å) and 1 Si at 3.05 Å"}, "shortest_distances_of_other_pairs_Å": {"Zr–Zr": 3.89}, "lowest_mixture_of_other_formulas": [{"formula": "Pt2Si", "space_group": "I4/mmm", "share_of_atoms": 0.5, "formation_energy_eV_per_atom": -0.769, "structure_is_from": "the Materials Project"}, {"formula": "ZrPtSi", "space_group": "Pnma", "share_of_atoms": 0.5, "formation_energy_eV_per_atom": -1.236, "structure_is_from": "the Materials Project"}], "energy_above_that_mixture_meV_per_atom": 70}, "notes_on_the_results": {"notes": ["No lower state came from starting with parallel spins.", "Its electrons could fill whole bands, but these overlap the next by at least 0.74 eV."]}, "run_times": {"relaxation_and_ground_state": ["The learned potential PET-MAD, first guess at the structure, which DFT may not use (18 atoms): 12 s on 4 vCPUs (AMD EPYC).", "Our DFT code, r²SCAN single point (18 atoms, 36 k-points, spin-polarised): 21 s on 4 vCPUs (AMD EPYC).", "Our DFT code, r²SCAN single point, 4 runs (18 atoms): from 7 s (120 k-points, light settings) to 32 s (375 k-points) on 16 vCPUs (Intel Xeon), summing to 68 s.", "Our DFT code, r²SCAN relaxation (18 atoms, 144 k-points, 7 steps): 35 s on 16 vCPUs (Intel Xeon).", "Our DFT code, r²SCAN single point with band energies (18 atoms, 180 k-points, bands at 268 k-points): 24 s on 16 vCPUs (Intel Xeon).", "Our DFT code, r²SCAN single point with density of states (18 atoms, 60 k-points, 480-point k-mesh for the density of states): 20 s on 16 vCPUs (Intel Xeon).", "Our DFT code, r²SCAN+SOC single point with density of states (18 atoms, 60 k-points, 480-point k-mesh for the density of states): 41 s on 16 vCPUs (AMD EPYC).", "Together these used 52 vCPU-minutes."]}}